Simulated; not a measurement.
{"series": "Binding of C₂H₃N₃, to give M(II) with 1 × 1,2,3-triazole, at a net charge of +2", "what_changes": "the element M", "about": "These values are gathered from the members' own records, and the series may have further members that aren't given here. A pair of members is compared in the methods that have both. The methods disagree on it if two put it in opposite orders, each by more than any stated margin, and it's otherwise too close to tell if one is within that margin. Signs are counted likewise. A percentage is null where the mean size is within the margin. Agreement between methods doesn't show that they're right.", "quantities": [{"quantity": "log₁₀ K of binding, with 12 outer waters", "methods_and_checks": ["Single points in def2-TZVPD and SMD water, with any CCSD(T) in a local approximation (DLPNO) and near its basis limit, on B3LYP-D4's structures and vibrations of the lowest forms that a learned potential proposed, at 25 °C. Any CCSD(T) has ωB97M-V's outer waters. All methods share their arrangements, which scatter by about 6 kJ/mol a solute, so small differences between members may be chance. Against 553 binding constants that were measured, or follow from measured constants, ωB97M-V's values with 12 outer waters were 2.5 powers of ten off on average (50% of their mean size), with a mean error of +1.8. The other methods' average misses were: PBE0-D3(BJ) 3.3, r²SCAN-D4 2.9, CCSD(T) 2.5 (on 131). Between like-charged cases that differ only in the ion or the ligand, the 2741 changes were off by 67% of their measured mean size, and 92% of the 1754 of a power of ten or more had the right sign. Within one oxidation state, the 2708 changes were off by 67% of their measured mean size, and 92% of the 1736 of a power of ten or more had the right sign. The check of ωB97M-V, whose marks were 2 powers of ten, 50% and 85%, was missed."], "members": [{"member": "Co", "note": "[Co(H₂O)₆]²⁺ + C₂H₃N₃ ⇌ [Co(C₂H₃N₃)(H₂O)₅]²⁺ + H₂O.", "ωB97M-V": 1.8, "PBE0-D3(BJ)": 2.0, "r²SCAN-D4": 2.0}, {"member": "Ni", "note": "[Ni(H₂O)₆]²⁺ + C₂H₃N₃ ⇌ [Ni(C₂H₃N₃)(H₂O)₅]²⁺ + H₂O. Its record lists a doubt.", "ωB97M-V": 2.4, "PBE0-D3(BJ)": 1.9, "r²SCAN-D4": 2.1}, {"member": "Cu", "note": "[Cu(H₂O)₆]²⁺ + C₂H₃N₃ ⇌ [Cu(C₂H₃N₃)(H₂O)₅]²⁺ + H₂O.", "ωB97M-V": 2.9, "PBE0-D3(BJ)": 2.8, "r²SCAN-D4": 2.9}, {"member": "Zn", "note": "[Zn(H₂O)₆]²⁺ + C₂H₃N₃ ⇌ [Zn(C₂H₃N₃)(H₂O)₅]²⁺ + H₂O.", "ωB97M-V": 2.3, "PBE0-D3(BJ)": 2.1, "r²SCAN-D4": 1.7, "CCSD(T)": 2.3}], "agreement": {"margin": 0.5, "all methods": {"on_each_member's_sign": {"agree": 4, "disagree": 0}, "on_each_pair's_order": {"agree": 2, "disagree": 0, "too_close_to_tell": 4}}, "PBE0-D3(BJ) against ωB97M-V": {"on_each_member's_sign": {"agree": 4, "disagree": 0}, "on_each_pair's_order": {"agree": 2, "disagree": 0, "too_close_to_tell": 4}, "mean_difference": -0.15, "mean_absolute_difference_as_percent_of_the_mean_size": 10.6, "mean_absolute_difference_in_changes_between_members_as_percent_of_their_mean_size": 64.7}, "r²SCAN-D4 against ωB97M-V": {"on_each_member's_sign": {"agree": 4, "disagree": 0}, "on_each_pair's_order": {"agree": 2, "disagree": 0, "too_close_to_tell": 4}, "mean_difference": -0.175, "mean_absolute_difference_as_percent_of_the_mean_size": 11.7, "mean_absolute_difference_in_changes_between_members_as_percent_of_their_mean_size": 79.4}}}, {"quantity": "log₁₀ K of binding, with no outer waters", "methods_and_checks": ["Single points in def2-TZVPD and SMD water, with any CCSD(T) in a local approximation (DLPNO) and near its basis limit, on B3LYP-D4's structures and vibrations of the lowest forms that a learned potential proposed, at 25 °C. Each species' form was chosen by ωB97M-V, allowing for outer waters, and so needn't be its lowest without them, or in another method. Against 553 binding constants that were measured, or follow from measured constants, ωB97M-V's values with no outer waters were 9.3 powers of ten off on average (185% of their mean size), with a mean error of +9.3. The other methods' average misses were: PBE0-D3(BJ) 10.0, r²SCAN-D4 10.1, LC-ωPBE-D3(BJ) 10.4, CCSD(T) 9.1 (on 188). Between like-charged cases that differ only in the ion or the ligand, the 2741 changes were off by 121% of their measured mean size, and 93% of the 1754 of a power of ten or more had the right sign. Within one oxidation state, the 2708 changes were off by 120% of their measured mean size, and 93% of the 1736 of a power of ten or more had the right sign. The check of ωB97M-V, whose marks were 2 powers of ten, 50% and 85%, was missed."], "members": [{"member": "Co", "note": "[Co(H₂O)₆]²⁺ + C₂H₃N₃ ⇌ [Co(C₂H₃N₃)(H₂O)₅]²⁺ + H₂O.", "ωB97M-V": 0.5, "PBE0-D3(BJ)": 1.1, "r²SCAN-D4": 0.7, "LC-ωPBE-D3(BJ)": 1.6}, {"member": "Ni", "note": "[Ni(H₂O)₆]²⁺ + C₂H₃N₃ ⇌ [Ni(C₂H₃N₃)(H₂O)₅]²⁺ + H₂O. Its record lists a doubt.", "ωB97M-V": 2.1, "PBE0-D3(BJ)": 2.8, "r²SCAN-D4": 2.6, "LC-ωPBE-D3(BJ)": 3.4}, {"member": "Cu", "note": "[Cu(H₂O)₆]²⁺ + C₂H₃N₃ ⇌ [Cu(C₂H₃N₃)(H₂O)₅]²⁺ + H₂O.", "ωB97M-V": 3.5, "PBE0-D3(BJ)": 4.3, "r²SCAN-D4": 4.3, "LC-ωPBE-D3(BJ)": 5.0}, {"member": "Zn", "note": "[Zn(H₂O)₆]²⁺ + C₂H₃N₃ ⇌ [Zn(C₂H₃N₃)(H₂O)₅]²⁺ + H₂O.", "ωB97M-V": 0.1, "PBE0-D3(BJ)": 0.7, "r²SCAN-D4": 0.1, "LC-ωPBE-D3(BJ)": 1.1, "CCSD(T)": 0.1}], "agreement": {"margin": 0.5, "all methods": {"on_each_member's_sign": {"agree": 2, "disagree": 0, "too_close_to_tell": 2}, "on_each_pair's_order": {"agree": 5, "disagree": 0, "too_close_to_tell": 1}}, "PBE0-D3(BJ) against ωB97M-V": {"on_each_member's_sign": {"agree": 2, "disagree": 0, "too_close_to_tell": 2}, "on_each_pair's_order": {"agree": 5, "disagree": 0, "too_close_to_tell": 1}, "mean_difference": 0.675, "mean_absolute_difference_as_percent_of_the_mean_size": 43.5, "mean_absolute_difference_in_changes_between_members_as_percent_of_their_mean_size": 5.9}, "r²SCAN-D4 against ωB97M-V": {"on_each_member's_sign": {"agree": 2, "disagree": 0, "too_close_to_tell": 2}, "on_each_pair's_order": {"agree": 5, "disagree": 0, "too_close_to_tell": 1}, "mean_difference": 0.375, "mean_absolute_difference_as_percent_of_the_mean_size": 24.2, "mean_absolute_difference_in_changes_between_members_as_percent_of_their_mean_size": 22.9}, "LC-ωPBE-D3(BJ) against ωB97M-V": {"on_each_member's_sign": {"agree": 2, "disagree": 0, "too_close_to_tell": 2}, "on_each_pair's_order": {"agree": 5, "disagree": 0, "too_close_to_tell": 1}, "mean_difference": 1.23, "mean_absolute_difference_as_percent_of_the_mean_size": 79.0, "mean_absolute_difference_in_changes_between_members_as_percent_of_their_mean_size": 14.4}}}, {"quantity": "the product's shortest bond from the centre to that ligand, in Å", "methods_and_checks": ["B3LYP-D4 in C-PCM water, with no outer waters. Each species' form was chosen by ωB97M-V, allowing for outer waters, and so needn't be its lowest without them, or in another method."], "members": [{"member": "Co", "note": "In [Co(C₂H₃N₃)(H₂O)₅]²⁺.", "B3LYP-D4": 2.106}, {"member": "Ni", "note": "In [Ni(C₂H₃N₃)(H₂O)₅]²⁺.", "B3LYP-D4": 2.057}, {"member": "Cu", "note": "In [Cu(C₂H₃N₃)(H₂O)₅]²⁺.", "B3LYP-D4": 1.985}, {"member": "Zn", "note": "In [Zn(C₂H₃N₃)(H₂O)₅]²⁺.", "B3LYP-D4": 2.101}]}]}